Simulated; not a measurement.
{"formula": "W2Fe3Si", "space_group": "P6_3/mmc", "property": "magnetic ground state among collinear orders", "method": {"name": "r²SCAN", "program": "dft", "known_error": "On metals of V to Ni other than oxides and halides in our tests, it told rightly whether a magnet has a net moment or is an antiferromagnet in 82 of 96, made strong magnets' net moments 14% too large on average, and gave moments to 13 of 22 that have no magnetic order. Its competing phases and elements may have used any of our builds. Put on one zero, their energies agreed within 0.13 meV per atom in nine of ten, but about one magnetic run in fifty ended in another state."}, "notes": ["The moments are spins alone, and a site's is that within a sphere whose radius is about 0.4 of its atom's shortest bond.", "The values with spin–orbit coupling rest on a further run, with no atom moved and the spins started along c. All the others leave it out.", "The polarisation is averaged over about 0.1 eV.", "Moments that are too large can reverse the polarisation's sign, as they do in iron.", "In our tests r²SCAN made most magnetic metals' net moments too large, a few by over half. A weak moment can be several times too large, and even a large one may not be real."], "caution": "Some of these results are doubtful; see the notes after them.", "structure": {"cell": {"a": 4.73, "c": 7.829}, "sites": [["W", "4f", "1/3", "2/3", 0.0641], ["Fe", "6h", 0.8303, 0.6606, 0.25], ["Si", "2a", 0, 0, 0]], "relaxed_in": "r²SCAN", "starting_structure": "a calculated one, made by putting other elements into a structure from the Materials Project or the Crystallography Open Database and relaxing it with the learned potential PET-OMat"}, "values": {"magnetic_order": "ferromagnetic", "kind_of_order_is_decided_in_this_method": true, "net_moment_μB_per_formula_unit": 7.35, "magnetisation_T": 1.13, "site_moments_μB": {"W": 0.09, "Fe": 2.45, "Si": -0.07}, "spin_polarisation_at_fermi_level_percent": 11, "with_spin_orbit": {"sizes_of_spin_moments_μB": {"Fe": 2.45}, "net_spin_moment_μB_per_formula_unit": 7.37}, "without_it_on_the_same_k_points": {"sizes_of_spin_moments_μB": {"Fe": 2.46}, "net_spin_moment_μB_per_formula_unit": 7.4}, "list_of_orders": [{"order": "parallel spins", "energy_meV_per_magnetic_atom": 0}, {"order": "spins opposed in none of the Fe–Fe pairs at 2.32 Å, none at 2.41 Å and half at 4.15 Å", "energy_meV_per_magnetic_atom": 18.7}, {"order": "spins opposed in none of the Fe–Fe pairs at 2.32 Å, none at 2.41 Å and all at 4.15 Å", "energy_meV_per_magnetic_atom": 23}, {"order": "spins opposed in 2/3 of the Fe–Fe pairs at 2.32 Å, none at 2.41 Å and none at 4.15 Å", "energy_meV_per_magnetic_atom": 117}]}, "ground_state": {"method": "r²SCAN", "program": "dft", "energy_above_hull_meV_per_atom": 0}, "notes_on_the_results": {"notes": ["By their coarse meshes of k-points, the list's energies can be several meV off.", "This is the lowest state found from ten collinear starts. The list's distances and energies, per Fe, are from rougher runs with fewer k-points, on the structure relaxed from parallel spins. With the two compared states relaxed and with the full k-points, the best other state lies 16.4 meV per Fe higher. The list leaves out further states, from +128 up."]}}